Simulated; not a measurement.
{"formula": "TiCoRhSi", "space_group": "F-43m", "property": "relaxed structure and formation energy", "method": {"name": "r²SCAN", "program": "dft", "known_error": "On magnetic metals in our tests, it missed measured formation enthalpies by 0.08 eV per atom and volumes by 2% on average. Its competing phases and elements may have used any of our builds. Put on one zero, their energies agreed within 0.13 meV per atom in nine of ten, but about one magnetic run in fifty ended in another state."}, "notes": ["A learned potential took the relaxation's first steps, and DFT finished it. No distortion of lower symmetry was looked for, except any that an order of spins or orbitals brings, so the crystal may be unstable against one.", "The hull is built from a list of measured and predicted phases of these elements, in the same method. Most of those were relaxed by a learned potential and then loosely by DFT, which in a few left the potential's cell as it was.", "In our tests the cohesive energies of 22 transition metals missed by 0.4 eV per atom on average, and a compound carries its elements' errors in proportion.", "Our list of phases has no other structure of this formula, so none was compared.", "r²SCAN puts the magnetic metals Cr, Fe and Co too low in energy beside many of their compounds, so one that has been made can seem unstable, most of all where that element is among its competing phases. In our tests, the formation energies of CoSb, Co₂P, Zr₂Co, HfCo₂, FeGe, FeSi and Cr₃Si lay about 0.1 to 0.2 eV per atom above measured ones, but those of Pt's alloys with Cr or Fe (CrPt₃, FePt, FePt₃ and Fe₃Pt) lay about as far below.", "r²SCAN can give a metal moments that are too large, or that the real one lacks, and can choose the wrong order."], "caution": "Some of these results are doubtful; see the notes after them.", "values": {"formation_energy_eV_per_atom": -0.785, "energy_above_hull_meV_per_atom": 40, "cohesive_energy_eV_per_atom": 5.67, "band_gap_eV": 0.0, "states_at_fermi_level_per_eV_per_atom": 0.11, "unenhanced_sommerfeld_coefficient_mJ_per_K2_per_mol_of_atoms": 0.27, "density_g_per_cm3": 7.67, "volume_Å3_per_atom": 12.87, "magnetic_order": "ferromagnetic", "kind_of_order_is_decided_in_this_method": true, "net_moment_μB_per_formula_unit": 2.0, "dimensions_of_bonding": 3, "is_polar": false, "nearest_neighbours_Å": {"Co–Si": 2.56, "Ti–Co": 2.56, "Ti–Rh": 2.56}, "neighbours": {"Ti": "4 Co at 2.56 Å, 4 Rh at 2.56 Å and 6 Si at 2.95 Å", "Co": "4 Si at 2.56 Å, 4 Ti at 2.56 Å and 6 Rh at 2.95 Å", "Rh": "4 Ti at 2.56 Å, 4 Si at 2.56 Å and 6 Co at 2.95 Å", "Si": "4 Co at 2.56 Å, 4 Rh at 2.56 Å and 6 Ti at 2.95 Å"}, "lowest_mixture_of_other_formulas": [{"formula": "Co2TiSi", "space_group": "Fm-3m", "share_of_atoms": 0.5, "formation_energy_eV_per_atom": -0.685, "structure_is_from": "the Materials Project"}, {"formula": "Ti2Rh5Si", "space_group": "Pbam", "share_of_atoms": 0.222, "formation_energy_eV_per_atom": -0.942, "structure_is_from": "Alexandria"}, {"formula": "TiRhSi", "space_group": "Pnma", "share_of_atoms": 0.208, "formation_energy_eV_per_atom": -1.026, "structure_is_from": "the Materials Project"}, {"formula": "Rh3Si2", "space_group": "P-3m1", "share_of_atoms": 0.069, "formation_energy_eV_per_atom": -0.858, "structure_is_from": "the Materials Project"}], "energy_above_that_mixture_meV_per_atom": 40}, "structure": {"cell": {"a": 5.906}, "sites": [["Ti", "4a", 0, 0, 0], ["Co", "4c", 0.25, 0.25, 0.25], ["Rh", "4d", 0.75, 0.75, 0.75], ["Si", "4b", 0.5, 0.5, 0.5]], "relaxed_in": "r²SCAN", "before_relaxation": {"source": "a calculated one from the Open Quantum Materials Database", "space_group": "F-43m", "cell": {"a": 5.926}, "sites": [["Ti", "4a", 0, 0, 0], ["Co", "4c", 0.25, 0.25, 0.25], ["Rh", "4d", 0.75, 0.75, 0.75], ["Si", "4b", 0.5, 0.5, 0.5]]}}, "notes_on_the_results": {"notes": ["The states at the Fermi level are averaged over about 0.1 eV. Its bands overlap so little that this average may be what gives it most of them, so they and the Sommerfeld coefficient are only rough.", "The formation energy is relative to ω-Ti (lower in r²SCAN than its usual form), ferromagnetic fcc Co (lower in r²SCAN than its usual form), fcc Rh and diamond Si.", "It has no gap, as the valence and conduction bands overlap, by at least 0.09 eV."]}, "run_times": {"relaxation_and_ground_state": ["The learned potential PET-OMat, first guess at the structure, which DFT may not use (4 atoms): 9 s on 4 vCPUs (AMD EPYC).", "r²SCAN single point, 7 runs: from 6 s (4 atoms, 6×6×6 k-mesh, spin-polarised) to 19 s (8 atoms, 512 k-points, spin-polarised, light settings) on 4 vCPUs (AMD EPYC), summing to 82 s.", "r²SCAN single point, 3 runs (16 atoms, spin-polarised): from 13 s (256 k-points, light settings) to 30 s (1,024 k-points) on 16 vCPUs (AMD EPYC), summing to 56 s.", "r²SCAN relaxation, 2 runs (spin-polarised): 9 s (4 atoms, 9×9×9 k-mesh, 2 steps) and 19 s (8 atoms, 196 k-points, 5 steps) on 4 vCPUs (AMD EPYC).", "r²SCAN relaxation, 2 runs (spin-polarised, 4 steps): 13 s (4 atoms, 16×16×16 k-mesh) and 13 s (16 atoms, 98 k-points) on 16 vCPUs (AMD EPYC).", "r²SCAN single point with band energies, 4 runs (4 atoms, 16×16×16 k-mesh, spin-polarised): from 14 s (bands at 11 k-points) to 21 s (bands at 145 k-points) on 4 vCPUs (AMD EPYC), summing to 66 s.", "r²SCAN single point with band energies (4 atoms, 16×16×16 k-mesh, bands at 414 k-points, spin-polarised): 12 s on 16 vCPUs (AMD EPYC).", "Together these used 37 vCPU-minutes."]}}